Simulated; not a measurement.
{"formula": "BaLaGaS4", "space_group": "P2_1/m", "property": "orbital make-up of the electronic states", "method": {"name": "r²SCAN+rVV10, with Löwdin's projections of the states", "program": "our DFT code", "known_error": "In our tests on 61 crystals, our DFT code and VASP agreed within 0.05 eV on a centre and 1 point on a share nine times in ten, but another choice of orbitals often changes a share by 10 to 60% of itself, and typically moves a centre by 0.1 eV, or by 0.3 for an early metal's d and 0.7 for a metal's p."}, "notes": ["Our DFT code projects the states on free atoms' orbitals, made orthogonal by Löwdin's method, and our own script averages over energy, so counts and shares are approximate.", "A shell's centre is the mean energy of the middle 80% of its filled states, over all its element's atoms, and its marks are the means around their 10% and 90% points. Its count includes its share of the bonds, so a formally empty shell has one too.", "Energies are from the valence-band top, and states are counted down to −12 eV, or −17 for Ba 5p, La 5d, Ga 4s, Ga 4p and S 3p. A shell may have gaps between its marks, so its centre is a mean and needn't be a level. Weight in a distant band can pull a mark far out, and the centre too.", "The shares of the highest filled and the lowest empty state are means over any states that are degenerate with them. Those within 0.3 eV can differ, since a flatter band nearby can outweigh that state.", "The rest of the states lies in shells that aren't named, such as most elements' outer s, or in no orbital, as between the atoms. Most metals' empty p shells aren't projected on, so their neighbours' counts and shares take in part of that weight.", "The empty d shell of Ba is projected on for the shares, and not for the counts.", "The d shells of Ba and La are wide enough to take in part of the neighbours' states, so their weight in the filled states can be too high.", "The f shell of La is empty in the free atom, so its count is mixed in from other states, and its weight in the filled states depends much on the projection.", "r²SCAN puts the empty f levels of La too low, so their share of the lowest empty states can be too high.", "These states are calculated without spin–orbit coupling, which would split Ba 5p.", "The remaining notes are on the crystal's structure and ground state.", "The gap in r²SCAN+rVV10 is typically 20 to 30% too narrow, by our tests."], "values": {"filled_shells": {"Ba 5p": {"electrons_per_atom": 6.0, "centre_eV": -12.48, "lower_mark_eV": -13.1, "upper_mark_eV": -11.4}, "La 5d": {"electrons_per_atom": 1.7, "centre_eV": null, "lower_mark_eV": null, "upper_mark_eV": -1.3}, "La 4f": {"electrons_per_atom": 0.2, "centre_eV": -1.57, "lower_mark_eV": -4.5, "upper_mark_eV": -0.7}, "Ga 4s": {"electrons_per_atom": 0.9, "centre_eV": -8.06, "lower_mark_eV": -13.3, "upper_mark_eV": -5.3}, "Ga 4p": {"electrons_per_atom": 1.8, "centre_eV": null, "lower_mark_eV": null, "upper_mark_eV": -2.4}, "S 3p": {"electrons_per_atom": 4.9, "centre_eV": -2.08, "lower_mark_eV": -4.2, "upper_mark_eV": -0.9}}, "shares_within_0.3_eV_of_the_valence_band_top_percent": {"S 3p": 93, "La 5d": 1, "La 4f": 1, "Ga 4p": 1, "Ba 5d": 1, "the rest": 3}, "shares_within_0.3_eV_of_the_conduction_band_bottom_percent": {"La 5d": 50, "Ba 5d": 27, "S 3p": 7, "La 4f": 4, "Ga 4p": 2, "Ga 4s": 1, "the rest": 8}, "shares_of_the_highest_filled_state_percent": {"S 3p": 95, "La 5d": 2, "Ga 4p": 1, "the rest": 2}, "shares_of_the_lowest_empty_state_percent": {"La 5d": 51, "Ba 5d": 30, "S 3p": 6, "Ga 4p": 2, "La 4f": 1, "Ga 4s": 1, "the rest": 8}}, "structure": {"cell": {"a": 6.636, "b": 6.661, "c": 8.529, "beta": 108.08}, "sites": [["Ba", "2e", 0.2369, 0.25, 0.4342], ["La", "2e", 0.2712, 0.25, 0.9452], ["Ga", "2e", 0.723, 0.25, 0.8125], ["S", "2e", 0.9171, 0.25, 0.6379], ["S", "2e", 0.9212, 0.25, 0.0805], ["S", "4f", 0.4923, 0.5087, 0.7655]], "relaxed_in": "r²SCAN+rVV10", "starting_structure": "a calculated one from the Alexandria database"}, "ground_state": {"method": "r²SCAN+rVV10", "program": "our DFT code", "energy_above_hull_meV_per_atom": 4, "magnetic_order": "none"}, "notes_on_the_results": {"notes": ["Part of La 5d lies far down, among the s bands, which pull its lower mark down to −11.9 eV, and can pull its centre too, which comes out at −3.47 eV, so neither is given as a value.", "Part of Ga 4p lies far down, among the s bands, which pull its lower mark down to −13.1 eV, and can pull its centre too, which comes out at −6.49 eV, so neither is given as a value.", "The highest energy at which Ba 5p holds most of the states is −11.98 eV, with no empty range between that and the next filled states."]}, "run_times": {"this_property": ["Our DFT code, r²SCAN+rVV10 single point with density of states, 2 runs (14 atoms, 48 k-points, 567-point k-mesh for the density of states): 34 to 38 s each on 16 vCPUs (AMD EPYC).", "Of these, the runs added for the analysis of the shells (methods run: r²SCAN+rVV10) used 10 vCPU-minutes.", "Of these, the runs added for the analysis of the band edges (methods run: r²SCAN+rVV10) used 9.1 vCPU-minutes.", "A calculation may also rest on runs that weren't added for it."]}}